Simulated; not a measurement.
{"formula": "NdAlH6", "space_group": "R-3m", "property": "electronic permittivity and Born charges", "method": {"name": "HSE06 perturbation theory, with the ions held, on the structure from r²SCAN", "program": "our DFT code", "known_error": "In our tests of HSE06 on 19 crystals without moments, the electronic permittivity was typically 2% from the measured one, and at worst 35% too low, but no tested crystal had 4f in the core."}, "notes": ["The indices and the reflectance, at normal incidence, hold well below the gap and above the vibrations, and the polarisability is by Clausius and Mossotti's relation. A single permittivity is a mean over directions, and the single index and the reflectance follow from the mean electronic permittivity. The principal indices are listed lowest first, and the birefringence is their spread.", "Tensors have x along a and y in the plane of a and b, and a Born tensor is that of the atom at its site's listed position, with a row for each direction of the field.", "The remaining notes are on the crystal's structure and ground state.", "Nd is calculated as trivalent, with its 4f electrons held in the core, so their moment and levels are left out. Its PAW file is pslibrary's, regenerated with an added f projector that was set by agreement with VASP.", "The gap in r²SCAN is usually too narrow, but the 4f levels that are left out, above all Pr's and Tb's, can really lie inside a wide gap, and make the real one narrower still."], "caution": "Some of these results are doubtful; see the notes after them.", "structure": {"cell": {"a": 6.426, "c": 6.185}, "sites": [["Nd", "3a", 0, 0, 0], ["Al", "3b", 0, 0, 0.5], ["H", "18h", 0.1192, 0.8808, 0.6762]], "relaxed_in": "r²SCAN", "starting_structure": "a calculated one from the Materials Project"}, "values": {"electronic_permittivity": 5.8, "refractive_index": 2.41, "principal_refractive_indices": [2.399, 2.399, 2.426], "birefringence": 0.027, "reflectance_below_the_gap": 0.171, "electronic_polarisability_Å3_per_formula_unit": 10.8, "electronic_permittivity_tensor": [[5.75, 0, 0], [0, 5.75, 0], [0, 0, 5.89]], "born_charges_e": [{"site": "Nd", "mean": 4.18, "tensor": [[4.19, 0, 0], [0, 4.19, 0], [0, 0, 4.16]]}, {"site": "Al", "mean": 2.45, "tensor": [[2.24, 0, 0], [0, 2.24, 0], [0, 0, 2.87]]}, {"site": "H", "mean": -1.1, "tensor": [[-1.3, 0.4, 0.01], [0.4, -0.84, -0.01], [0.08, -0.05, -1.17]]}]}, "ground_state": {"method": "r²SCAN", "program": "our DFT code", "energy_above_hull_meV_per_atom": 0, "magnetic_order_without_4f_moments": "none"}, "notes_on_the_results": {"notes": ["The structure's stability wasn't tested in HSE06. In r²SCAN a vibration at Γ is imaginary, at 143i cm⁻¹."]}, "run_times": {"this_property": ["Our DFT code, HSE06 single point (8 atoms, 54 k-points): 9 s on 16 vCPUs (AMD EPYC).", "Our DFT code, HSE06 DFPT permittivity and Born charges with their ground state (8 atoms, 54 k-points, 288-point k-mesh for the field's response in a reduced basis, 768-point k-mesh for the sum of the electric susceptibility, 3×3×3 k-mesh for the exact exchange in that response): 3.2 min on 16 vCPUs (AMD EPYC).", "Together these used 54 vCPU-minutes."]}}